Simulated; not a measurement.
{"material": "amorphous Ge₂₈Ga₁₇Se₅₅", "nominal_atomic_percent": {"Ga": 17.0, "Ge": 28.0, "Se": 55.0}, "how_its_cells_were_made": "A learned potential (a NEP) cooled 6 melts of about 100 atoms (starting temperature 1200 K) at 0.7 K/ps, under 0.3 GPa, and another, PET-MAD, annealed them. VASP, in r²SCAN+rVV10 without spin, then relaxed each glass's atoms and volume at 0 K. The melts were cooled under a load, which was chosen to bring six trial glasses near their measured densities. So fast a quench leaves more disorder than a real glass has, and the composition may really crystallise or unmix.", "cell": "Number 1 of 6. One cell's values scatter about the glass's.", "atoms_in_the_cell": {"Ga": 16, "Ge": 27, "Se": 53}, "structure": {"method": "A learned potential's quench, last relaxed in r²SCAN+rVV10 by our DFT code.", "cubic_cell_side_angstrom": 13.612, "positions_angstrom": {"Ga": [[4.72, 5.57, 11.07], [12.85, 2.77, 6.99], [1.1, 6.14, 5.89], [5.27, 9.36, 10.13], [12.97, 8.42, 12.26], [5.43, 4.61, 1.5], [1.11, 9.49, 7.67], [1.59, 9.67, 4.2], [6.83, 10.94, 6.82], [8.36, 7.93, 8.29], [8.64, 9.38, 11.94], [12.14, 3.15, 1.01], [3.36, 0.34, 1.4], [3.61, 1.91, 11.4], [11.69, 4.95, 4.16], [2.16, 3.39, 3.12]], "Ge": [[3.85, 10.88, 13.08], [10.7, 3.66, 11.67], [5.51, 0.64, 5.58], [11.02, 6.16, 10.92], [1.88, 7.7, 1.7], [9.55, 1.12, 9.63], [10.99, 1.27, 4.15], [1.77, 12.19, 12.39], [4.56, 11.32, 4.03], [3.63, 8.41, 13.44], [12.38, 11.95, 6.42], [1.02, 5.5, 12.62], [9.0, 4.28, 8.13], [8.75, 8.7, 5.23], [4.57, 7.56, 6.39], [5.97, 7.67, 0.48], [11.3, 8.28, 4.89], [8.59, 4.62, 2.65], [2.85, 2.95, 7.25], [7.38, 1.94, 13.49], [9.29, 11.77, 3.25], [9.89, 12.72, 12.64], [13.22, 12.25, 2.14], [4.24, 13.12, 8.9], [13.07, 11.29, 9.64], [5.08, 3.33, 8.17], [13.26, 10.84, 12.05]], "Se": [[7.03, 10.65, 4.37], [9.91, 3.35, 4.59], [2.03, 0.26, 10.65], [10.52, 7.94, 12.55], [13.32, 7.19, 0.66], [2.9, 1.21, 3.54], [13.47, 3.29, 12.65], [12.63, 13.28, 8.57], [1.39, 11.24, 5.97], [0.97, 3.11, 8.57], [6.28, 6.62, 2.61], [7.27, 8.0, 10.44], [3.15, 0.64, 6.75], [3.91, 8.89, 4.16], [12.32, 9.62, 8.02], [10.62, 6.76, 3.08], [12.56, 5.17, 6.39], [4.82, 11.98, 1.47], [13.48, 4.27, 2.68], [6.38, 2.88, 6.27], [3.06, 4.67, 1.33], [7.6, 9.39, 0.48], [7.41, 6.98, 6.29], [1.38, 10.31, 1.9], [5.47, 1.59, 9.83], [11.37, 0.95, 1.84], [6.36, 5.51, 12.89], [6.68, 13.13, 7.57], [10.02, 4.22, 0.51], [13.4, 6.7, 10.56], [5.77, 5.47, 8.9], [13.11, 1.14, 5.28], [2.86, 4.13, 10.95], [8.01, 13.16, 0.38], [5.44, 11.41, 11.33], [1.11, 0.1, 0.49], [1.82, 10.66, 9.61], [2.83, 4.5, 5.27], [4.87, 9.74, 7.73], [6.79, 2.74, 2.25], [8.44, 3.37, 10.44], [2.16, 7.33, 7.67], [11.44, 10.46, 3.8], [9.34, 11.32, 10.8], [0.27, 7.65, 4.22], [10.27, 6.53, 8.6], [11.63, 11.34, 0.22], [9.02, 10.09, 7.42], [3.58, 7.8, 11.05], [11.09, 0.86, 11.69], [9.39, 13.45, 5.09], [4.72, 1.62, 13.46], [11.09, 2.9, 8.66]]}}, "density": {"method": "The volume that VASP's r²SCAN+rVV10 gave after the learned potential's quench.", "known_error": "It was about 4% under the measured density in 32 chalcogenide glasses and films.", "g_per_cm3": 4.78}, "thermal_conductivity": {"method": "Calculated by the harmonic theory of Allen and Feldman, in r²SCAN+rVV10 without spin, by our plane-wave PAW DFT code. That relaxed the cell's atoms again at its volume, to 0.003 eV/Å, and found its force constants by perturbation theory, at 420 eV and Γ. They were interpolated to 4×4×4 wavevectors, with the long-ranged forces of the Born charges. A mode's diffusivity sums its couplings to the others by the heat flux, and we gave that sum's delta function a Gaussian's standard deviation of 0.45 meV, which is four spacings of the lower half of the modes. The modes have Bose–Einstein statistics, and the structure is frozen at every temperature. Anharmonicity, the long free paths of sound waves, any electrons' heat and a film's interfaces are left out.", "known_error": "It usually reads low, and it failed its check on changes. For about 35 chalcogenide glasses and films at room temperature, it gave a median of about 0.75 of the measured value, and 0.6 to 1.15 for eight in ten. Most bulk selenides read about 0.7, as did Ge₂Sb₂Te₅, the best-measured film, while one laboratory's films and two Te-rich glasses mostly read high. It followed the changes among bulk Ge–Ga–Se glasses, but among like tellurides it did worse than assuming none. Other temperatures are unchecked, and many such glasses soften or crystallise below 600 K.", "at_300_k_w_per_m_k": 0.227, "along_x_y_and_z_at_300_k_w_per_m_k": [0.216, 0.247, 0.217], "by_temperature_w_per_m_k": {"100 K": 0.195, "150 K": 0.213, "200 K": 0.22, "250 K": 0.224, "300 K": 0.227, "400 K": 0.229, "500 K": 0.23, "600 K": 0.231}}, "dielectric_response": {"method": "Perturbation theory in r²SCAN+rVV10 by our DFT code, on one shifted k-point, with the ions' part from the harmonic modes at Γ. One soft mode can dominate that part in a cell.", "known_error": "These weren't checked against measurements, and defect levels in a quenched cell's gap can inflate them. In 99 chalcogenide cells the electronic constant was a median 6% above that of a method in VASP, and the static one 9%. In this cell, the program warned that the k-points may be too few for this response.", "electronic_dielectric_constant": 9.35, "static_dielectric_constant": 19.7, "mean_born_charges_e": {"Ga": 2.67, "Ge": 2.34, "Se": -2.0}}, "run_times": ["r²SCAN+rVV10 relaxation, perturbation theory with a field and Allen–Feldman sums in our DFT code (96 atoms): 2,804 s on 16 vCPUs (AMD EPYC)."]}